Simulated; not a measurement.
{"material": "rutile TiO₂, as a (110) film strained 50% of the way to the lattice of MoO₂", "wanted": "its permittivity, soft modes and gap, as a capacitor's dielectric", "series": ["rutile TiO₂, as a (110) film strained 50% of the way to the lattice of an electrode: the electrode changes", "rutile TiO₂, as a (110) film strained towards the lattice of MoO₂: the share of the misfit changes", "rutile TiO₂, as a (hkl) film strained 50% of the way to the lattice of MoO₂: the film's plane changes"], "method": "Plane-wave PAW DFT in VASP 6.6.1 (a patched build, r10), at 0 K and without spin, in a neutral periodic cell, Ti₈O₁₆. It has a cutoff of 600 eV, mostly the GW potentials, a correction for Pulay stress, and 16 k-points, moved a quarter of a step off Γ. The learned potential PET-MAD searched for distortions from 33 shaken starts, and PBEsol relaxed its lowest 2 minima and went on from the lowest. Each functional relaxed the atoms and the lattice itself, and went on downhill wherever a vibration at Γ was unstable, alone or with a strain, whose stiffness was taken from the learned potential. So only distortions with this cell's period were tried. The film is a bulk cell with no surfaces, which can stretch and shear out of its plane. Its strain is counted from the stress-free cell's lattice in the same functional, made tetragonal at its own volume, and is positive in tension. The electrode gives only its lattice, which is relaxed in that functional without spin, in a cell that lets its Mo atoms pair. The misfit is between the two crystals' lattices, each averaged to its ideal phase's symmetry. Force constants are by central differences: along all 69 directions in PBEsol, and along the soft and polar ones (10 in r²SCAN+rVV10 and 10 in the LDA) in the others, with PBEsol's between the rest. Optical permittivities and Born charges are by perturbation theory, which VASP doesn't have for meta-GGAs. So each permittivity that is labelled r²SCAN+rVV10 has that functional's structure and forces, but PBEsol's optical part and Born charges on that structure. For fields of 1 MV/cm, the atoms are relaxed at fixed strain under the field's forces on their zero-field Born charges, with the symmetry that the field leaves. Gaps are on a finer mesh through Γ. A hybrid's is for the r²SCAN+rVV10 structure, as PBEsol's gap there plus the hybrid's change from it on a coarse mesh. The dielectric-dependent hybrid is PBE0 with its share of exact exchange set to 1 over PBEsol's mean optical permittivity there.", "definitions": "Permittivities are relative and at fixed strain, for one domain with classical ions at 0 K, and have no part from moving walls, hopping defects or carriers. a, b and c are the conventional axes of the ideal rutile structure, as this cell deforms them. Where it shears them, values along a, b and c are along the three perpendicular directions that lie nearest to them. A mean is a third of the trace. A numerical range is for every force constant being 0.1 eV/Å² stiffer or softer, and a permittivity is given as over a value where a direction that carries a dipole is too flat to resolve. The permittivity between two fields is the change in electric displacement over the change in field, each applied to the relaxed cell. An axis's soft mode is the lowest transverse vibration that gives at least a tenth of the ions' permittivity along it, or else the one that gives most. Where several give about a tenth, a slight change in the forces can change which that is. Even with no strain, a film's plane can split equal vibrations, and so their share. A negative frequency is an imaginary one. A polar distortion is one that allows a polarisation which the ions on their ideal sites wouldn't, and may be only a dopant's off-centring. Shifts are from the nearest ideal sites, less the anions' mean shift. Their polarisation has no part from the electrons, and includes that of the atoms that move around a dopant or vacancy, which isn't ferroelectricity. Space groups hold within 0.012 Å, and coordinations are Hoppe's effective ones. A cell's framework is the bonds of the cations on Ti's sites, up to 1.3 times each one's mean length. The cell counts as its phase while it keeps most of the ideal framework's bonds, gains few others, and keeps roughly its shape, so it may be tilted, distorted, or rebuilt around a dopant.", "known_errors": ["Against measurements, where the first method is judged by marks that were set beforehand. In these checks alone, a cell with any polar distortion counts as having a 1/ε of 0, since none of the measured crystals is ferroelectric.", "1/ε of rutile, anatase, SnO₂ and GeO₂ at room temperature, in r²SCAN+rVV10, PBEsol and the LDA: 7 values are off by a mean 27%, 31% and 21%, or with signs −23%, −31% and −19% (mark 20%). That misses.", "1/ε of rutile, titanates and BaZrO₃ under 50 K, in r²SCAN+rVV10, PBEsol and the LDA: 6 values are off by a mean 32%, 49% and 31%, or with signs −27%, −49% and −2.7% (mark 20%). That misses.", "1/ε between undoped oxides or their axes, in r²SCAN+rVV10, PBEsol and the LDA: 20 changes are off by 23%, 24% and 26% of their mean size (mark 50%); the sign is right in 20, 20 and 20 of 20 (mark 80%). That passes. Scored again afterwards, with each polar cell's own permittivity: 20 changes are off by 24%, 26% and 26% of their mean size; the sign is right in 20, 19 and 20 of 20.", "Anatase's soft mode under strain, with no measurement on strained rutile, in r²SCAN+rVV10, PBEsol and the LDA: 3 changes are off by 113%, 121% and 62% of their mean size (mark 50%); the sign is right in 3, 3 and 3 of 3 (mark 100%). That misses.", "SrTiO₃'s permittivity between ±1 MV/cm at room temperature, from a fit that is probably extrapolated, and which of two directions in rutile a field lowers more, in r²SCAN+rVV10, PBEsol and the LDA: 1 value is off by 39%, 54% and 17%, or with signs 39%, 54% and 17% (mark 30%); the sign is right in 1, 1 and 1 of 1 (mark 100%). That misses.", "Undoped oxides' soft modes at room temperature, in r²SCAN+rVV10, PBEsol and the LDA: 11 values are off by a mean 17%, 27% and 15%, or with signs −14%, −27% and −9% (mark 15%). That misses.", "Lattice constants from rutile to RuO₂, IrO₂ and SnO₂, in r²SCAN+rVV10, PBEsol and the LDA: 6 changes are off by 10%, 17% and 16% of their mean size (mark 20%); the sign is right in 6, 6 and 6 of 6 (mark 100%). That passes.", "Undoped oxides' lattice constants at room temperature, in r²SCAN+rVV10, PBEsol and the LDA: 12 values are off by a mean 0.2%, 0.3% and 1.2%, or with signs −0.2%, −0.3% and −1.2% (mark 0.5%). That passes.", "Undoped oxides' optical permittivity, which for the first method is PBEsol's on its structure, in r²SCAN+rVV10, PBEsol and the LDA: 7 values are off by a mean 15%, 16% and 15%, or with signs 15%, 16% and 15% (mark 10%). That misses.", "Undoped oxides' gaps, mostly optical ones, in HSE06, the dielectric-dependent hybrid, r²SCAN+rVV10, PBEsol and the LDA: 18 values are off by a mean 8%, 6%, 29%, 42% and 40%, or with signs −2.6%, 3.0%, −29%, −42% and −40% (mark 10%); 11 changes are off by 38%, 20%, 38%, 48% and 43% of their mean size (mark 50%); the sign is right in 10, 11, 10, 9 and 10 of 11 (mark 80%). That passes.", "Undoped rutile TiO₂ is much too soft here. Its permittivity in r²SCAN+rVV10 is about 270 along a and 440 along c, against a measured 90 and 167 at room temperature, and 115 and 251 at 4 K (Samara and Peercy). So it probably turns polar too readily with strain or dopants. In PBEsol even the stress-free crystal distorts, by its vibration at (½, ½, ¼), which the real one doesn't.", "A ferroelectric cell's permittivity is that of one frozen domain. So a dopant or strain that makes it more polar can lower it here, and yet raise it at room temperature, by bringing the Curie point nearer. No such permittivity has a check against measurements.", "A finer k-mesh moved a soft mode's force constant by up to 0.1 eV/Å² in rutile, anatase and SrTiO₃, which is about 3% of a permittivity of 100, and 30% of one of 1,000. Equivalent axes can differ by as much. Four cases were repeated whole on finer meshes, which moved their gaps by under 1%.", "In the first 63 repeats in Quantum ESPRESSO, with other potentials, PBEsol's 1/ε differed by a median 3%. Soft crystals differed more: KTaO₃'s permittivity was about 330 here and 2,500 there, and BaO's 109 and 75.", "The learned potential slightly favours polar forms. Of the first 135 cells that were searched again from another seed, two ended lower, by 1 and 4 meV per formula unit. "], "static_permittivity_normal_to_the_film": {"r²SCAN+rVV10": 101, "PBEsol": 124, "LDA": 89.5}, "static_permittivity_along_a_b_c": {"r²SCAN+rVV10": [95.9, 95.9, 157], "PBEsol": [104, 104, 198], "LDA": [90.7, 90.7, 171]}, "mean_static_permittivity": {"r²SCAN+rVV10": 116, "PBEsol": 135, "LDA": 117}, "principal_static_permittivities": {"r²SCAN+rVV10": [90.4, 101, 157], "PBEsol": [84.0, 124, 198], "LDA": [89.5, 91.9, 171]}, "optical_permittivity_along_a_b_c": {"PBEsol on the r²SCAN+rVV10 structure": [6.83, 6.83, 8.56], "PBEsol": [6.78, 6.78, 8.52], "LDA": [6.94, 6.94, 8.65]}, "normal to the film": {"static_permittivity's_numerical_range": {"r²SCAN+rVV10": [98.6, 104], "PBEsol": [120, 129], "LDA": [87.4, 91.7]}, "permittivity_between_fields_of_±1_MV_per_cm": {"r²SCAN+rVV10": 97.0, "PBEsol": 114, "LDA": 86.9}, "polarisation_gained_in_each_field_uC_per_cm2": {"r²SCAN+rVV10": [8.5, 8.5], "PBEsol": [10.01, 10.01], "LDA": [7.61, 7.61]}, "energy_stored_in_each_field_J_per_cm3": {"r²SCAN+rVV10": [4.12, 4.12], "PBEsol": [4.76, 4.76], "LDA": [3.73, 3.73]}}, "soft_mode_along_a_b_c_per_cm": {"r²SCAN+rVV10": [118, 118, 116], "PBEsol": [119, 119, 109], "LDA": [122, 122, 116]}, "its_share_of_the_ions'_permittivity": {"r²SCAN+rVV10": [0.18, 0.18, 0.2], "PBEsol": [0.15, 0.15, 0.23], "LDA": [0.15, 0.15, 0.27]}, "the_cell's_lowest_and_highest_optical_vibration_per_cm": {"PBEsol": [53, 795]}, "gap_eV": {"r²SCAN+rVV10": 2.33, "PBEsol": 1.98, "LDA": 1.93, "HSE06": 3.5, "dielectric-dependent hybrid": 3.18}, "dielectric-dependent_hybrid's_share_of_exact_exchange": 0.135, "space_group": {"r²SCAN+rVV10": "Imma", "PBEsol": "Imma", "LDA": "Imma"}, "a_b_c_A": {"r²SCAN+rVV10": [4.666, 4.666, 2.866], "PBEsol": [4.671, 4.671, 2.856], "LDA": [4.633, 4.633, 2.838]}, "angles_deg": {"r²SCAN+rVV10": [90.0, 90.0, 91.2], "PBEsol": [90.0, 90.0, 91.2], "LDA": [90.0, 90.0, 91.2]}, "volume_per_formula_unit_A3": {"r²SCAN+rVV10": 31.19, "PBEsol": 31.15, "LDA": 30.46}, "mean_polar_shift_of_Ti_along_a_b_c_A": {"r²SCAN+rVV10": [0.0, 0.0, 0.0], "PBEsol": [0.0, 0.0, 0.0], "LDA": [0.0, 0.0, 0.0]}, "as_a_film": {"normal_along_a_b_c": [0.71, 0.71, 0.0], "electrode's_a_c_A": {"r²SCAN+rVV10": [4.848, 2.781], "PBEsol": [4.846, 2.773], "LDA": [4.814, 2.758]}, "strain_of_a_c_that_sets_the_plane_percent": {"r²SCAN+rVV10": [2.88, -2.88], "PBEsol": [2.75, -2.82], "LDA": [2.89, -2.76]}, "mean_stress_in_the_plane_GPa": {"r²SCAN+rVV10": -2.7, "PBEsol": -3.1, "LDA": -1.8}, "energy_over_the_stress-free_cell_meV_per_formula_unit": {"r²SCAN+rVV10": 46.2, "PBEsol": 39.2, "LDA": 44.7}}, "what_explains_them_in_r²SCAN+rVV10": {"by_element": {"Ti": {"mean_bond_A": 1.941, "shortest_bond_A": 1.856, "coordination": 5.7, "largest_shift_A": 0.14, "mean_PBEsol_born_charge_along_a_b_c_e": [5.8, 5.8, 7.53]}, "O": {"largest_shift_A": 0.01, "mean_PBEsol_born_charge_along_a_b_c_e": [-2.9, -2.9, -3.77]}}, "framework's_bonds": {"ideal": 48, "lost": 0, "new": 0}, "valence_edge": {"over_the_mean_potential_at_the_oxygen_cores_eV": 122.68, "elements'_shares": {"O": 0.94, "Ti": 0.06}}, "conduction_edge": {"over_the_mean_potential_at_the_oxygen_cores_eV": 125.0, "elements'_shares": {"Ti": 0.95, "O": 0.05}}}, "changes": {"from": "rutile TiO₂, as a (110) film at 0% biaxial strain", "1000 over the static permittivity normal to the film": {"r²SCAN+rVV10": 6.2, "PBEsol": 4.7, "LDA": 6.1, "methods_agree_on_the_sign": "yes"}, "1000 over the mean static permittivity": {"r²SCAN+rVV10": 5.5, "PBEsol": 5.4, "LDA": 4.4, "methods_agree_on_the_sign": "yes"}, "the permittivity between fields of ±1 MV/cm normal to the film": {"r²SCAN+rVV10": -96.0, "PBEsol": -111.0, "LDA": -76.1, "methods_agree_on_the_sign": "yes"}, "the gap, in eV": {"r²SCAN+rVV10": 0.12, "PBEsol": 0.11, "LDA": 0.09, "HSE06": 0.1, "dielectric-dependent hybrid": 0.18, "methods_agree_on_the_sign": "yes"}}, "r²SCAN+rVV10_structure": {"cell_A": [[4.616, 4.616, 0.0], [4.716, -4.716, 0.0], [-4.666, 0.05, -5.731]], "fractional_positions": {"Ti": "0.3749 0.8548 0.7498; 0.1251 0.6452 0.2502; 0.8749 0.3950 0.7498; 0.2500 0.2500 0.5000; 0.6251 0.1050 0.2502; 0.0000 0.0214 0.0000; 0.7500 0.7500 0.5000; 0.5000 0.4786 0.0000", "O": "0.3739 0.1780 0.7479; 0.3754 0.5693 0.7508; 0.0543 0.7500 0.5000; 0.4457 0.7500 0.5000; 0.1261 0.3220 0.2521; 0.1246 0.9307 0.2492; 0.1956 0.5003 0.0000; 0.8739 0.0699 0.7479; 0.8754 0.6815 0.7508; 0.5543 0.2500 0.5000; 0.9457 0.2500 0.5000; 0.6261 0.4301 0.2521; 0.3044 0.9997 0.0000; 0.6956 0.9997 0.0000; 0.6246 0.8185 0.2492; 0.8044 0.5003 0.0000"}}, "run_times": ["a search with the learned potential PET-MAD, 3 runs (12 to 24 atoms): 35 to 100 s each on 16 vCPUs (AMD EPYC).", "PBEsol relaxation in VASP, 8 runs (12 to 24 atoms): 153 to 577 s each on 16 vCPUs (AMD EPYC, Intel Xeon).", "PBEsol forces on displaced atoms in VASP, 11 runs (24 atoms): 512 to 1,111 s each on 16 vCPUs (AMD EPYC, Intel Xeon).", "r²SCAN+rVV10 relaxation in VASP, 3 runs (12 to 24 atoms): 631 to 1,492 s each on 16 vCPUs (AMD EPYC, Intel Xeon).", "PBEsol permittivity and Born charges by perturbation theory in VASP, 3 runs (24 atoms): 1,043 to 1,226 s each on 16 vCPUs (AMD EPYC).", "r²SCAN+rVV10 forces on displaced atoms in VASP, 6 runs (24 atoms): 575 to 985 s each on 16 vCPUs (AMD EPYC, Intel Xeon).", "r²SCAN+rVV10 relaxation under constant forces in VASP (24 atoms): 1,657 s on 16 vCPUs (AMD EPYC).", "r²SCAN+rVV10 levels on a fine mesh in VASP (24 atoms): 376 s on 16 vCPUs (AMD EPYC).", "PBEsol relaxation under constant forces in VASP (24 atoms): 272 s on 16 vCPUs (AMD EPYC).", "PBEsol levels on a fine mesh in VASP, 3 runs (24 atoms): 229 to 350 s each on 16 vCPUs (AMD EPYC).", "LDA relaxation in VASP, 3 runs (12 to 24 atoms): 301 to 877 s each on 16 vCPUs (AMD EPYC).", "LDA forces on displaced atoms in VASP, 2 runs (24 atoms): 286 to 1,103 s each on 16 vCPUs (AMD EPYC, Intel Xeon).", "LDA permittivity and Born charges by perturbation theory in VASP (24 atoms): 790 s on 16 vCPUs (Intel Xeon).", "LDA relaxation under constant forces in VASP (24 atoms): 148 s on 16 vCPUs (Intel Xeon).", "LDA levels on a fine mesh in VASP (24 atoms): 232 s on 16 vCPUs (AMD EPYC).", "HSE06 single point in VASP, 2 runs (24 atoms): 667 to 696 s each on 32 vCPUs (AMD EPYC).", "dielectric-dependent hybrid single point in VASP (24 atoms): 564 s on 32 vCPUs (AMD EPYC)."]}